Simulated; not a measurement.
{"formula": "ScFeGa5", "space_group": "P4/mmm", "property": "Bader charges", "method": {"name": "r²SCAN, with Bader's analysis of the density", "program": "our DFT code", "known_error": "In our tests on over 100 crystals, our DFT code's and VASP's mean charges of an element differed by 0.01 e in the median, and by about 0.3 e at most, in perchlorates, where our DFT code's match a calculation with all the electrons."}, "notes": ["Sites are numbered by element in the order of the structure's list, and are given only where an element's atoms differ by 0.05 e or more.", "A Bader charge is not an oxidation state: in a salt it's usually smaller, and in an alloy it also counts how the atoms share the space.", "Our own script averages the atoms' charges, and gives any maximum of the density on a bond between two like atoms of a non-metal or metalloid to those atoms.", "Electrons between the atoms, as in an electride, count as an atom's unless the density has a maximum there.", "The remaining notes are on the crystal's structure and ground state.", "r²SCAN can give a metal moments that are too large, or that the real one lacks, and can choose the wrong order."], "structure": {"cell": {"a": 4.131, "c": 6.645}, "sites": [["Sc", "1a", 0, 0, 0], ["Fe", "1b", 0, 0, 0.5], ["Ga", "1c", 0.5, 0.5, 0], ["Ga", "4i", 0, 0.5, 0.302]], "relaxed_in": "r²SCAN", "starting_structure": "a calculated one from the Materials Project"}, "values": {"mean_charges_e": {"Sc": 1.43, "Fe": -0.24, "Ga": -0.24}, "charges_of_unlike_sites_e": {"Ga1": -0.51, "Ga2": -0.17}, "mean_basin_volumes_Å3": {"Sc": 11.2, "Fe": 13.3, "Ga": 17.8}}, "ground_state": {"method": "r²SCAN", "program": "our DFT code", "energy_above_hull_meV_per_atom": 0, "magnetic_order": "antiferromagnetic"}, "run_times": {"this_property": ["Our DFT code, r²SCAN single point with Bader charges (14 atoms, 392 k-points, spin-polarised): 46 s on 16 vCPUs (AMD EPYC)."]}}